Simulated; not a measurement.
{"material": "amorphous Zr₆₀Ta₄₀ oxide", "nominal_atomic_percent": {"O": 68.75, "Ta": 12.5, "Zr": 18.75}, "how_its_cells_were_made": "The learned potential PET-MAD-S 1.6 cooled 6 melts of about 96 atoms (starting temperature 3700 to 4500 K) at 81 to 99 K/ps, with its pressure corrected to DFT's, to 45% of their starting temperature, and then to 300 K in a few ps. VASP, in r²SCAN+rVV10 without spin, then relaxed each glass's atoms and volume at 0 K. Springs kept the hot anions from pairing. So fast a quench leaves more disorder than a real glass has, and the composition may really crystallise or unmix.", "cell": "Number 5 of 6. One cell's values scatter about the glass's.", "atoms_in_the_cell": {"O": 66, "Ta": 12, "Zr": 18}, "structure": {"method": "A learned potential's quench, last relaxed in r²SCAN+rVV10 by our DFT code.", "cubic_cell_side_angstrom": 10.53, "positions_angstrom": {"O": [[7.16, 0.15, 2.01], [0.93, 7.57, 7.25], [8.87, 0.38, 3.97], [3.51, 4.56, 7.01], [2.79, 4.55, 1.36], [9.4, 5.03, 9.15], [0.57, 3.03, 8.95], [7.17, 0.69, 8.33], [2.08, 9.1, 2.07], [8.56, 2.76, 8.42], [10.1, 2.11, 5.92], [8.45, 8.16, 5.11], [4.0, 7.13, 6.74], [5.8, 5.04, 1.64], [1.4, 9.65, 4.74], [9.96, 9.79, 6.42], [8.16, 3.76, 6.0], [3.31, 1.35, 9.6], [6.0, 5.84, 5.27], [8.56, 8.52, 7.93], [6.28, 4.01, 8.51], [10.13, 8.52, 3.17], [2.09, 5.34, 8.82], [9.95, 7.66, 9.65], [9.92, 6.13, 4.56], [3.89, 8.55, 4.08], [4.36, 10.44, 1.73], [9.55, 0.12, 9.03], [7.23, 6.7, 10.18], [6.5, 9.52, 10.13], [6.82, 2.54, 3.5], [3.99, 3.31, 4.09], [4.07, 5.72, 3.62], [0.2, 4.08, 1.06], [3.64, 10.36, 6.04], [4.03, 3.98, 9.8], [5.69, 9.34, 7.51], [1.97, 6.89, 5.01], [1.04, 4.66, 6.47], [9.06, 9.32, 1.07], [9.1, 1.84, 0.61], [6.28, 9.2, 5.08], [1.73, 7.05, 0.09], [1.3, 6.59, 2.55], [9.41, 6.39, 1.58], [1.5, 10.23, 7.8], [1.46, 3.99, 3.62], [2.29, 1.51, 4.49], [4.63, 6.51, 9.47], [3.99, 9.28, 9.89], [3.96, 7.15, 1.39], [6.19, 1.61, 0.04], [0.97, 9.54, 10.27], [7.38, 1.22, 5.93], [7.88, 4.22, 0.53], [2.23, 1.41, 1.91], [9.45, 3.28, 3.4], [2.41, 2.11, 6.91], [6.83, 7.73, 1.99], [9.31, 5.97, 7.0], [7.67, 5.37, 3.42], [6.98, 6.59, 7.43], [5.68, 3.45, 5.96], [5.06, 1.74, 7.58], [4.71, 2.75, 1.74], [4.8, 0.83, 4.02]], "Ta": [[5.65, 1.19, 2.37], [8.53, 6.71, 8.72], [2.13, 6.13, 6.79], [7.56, 5.97, 1.56], [6.96, 2.49, 7.38], [2.73, 3.14, 2.62], [8.61, 2.14, 4.53], [3.03, 7.09, 3.11], [4.66, 8.83, 5.97], [0.02, 9.23, 8.45], [3.06, 5.82, 10.42], [9.64, 3.41, 10.33]], "Zr": [[5.44, 7.95, 0.18], [2.91, 10.37, 3.5], [7.67, 9.75, 6.55], [10.43, 5.03, 2.95], [5.71, 4.44, 3.82], [5.34, 5.36, 7.2], [5.83, 3.62, 0.09], [1.08, 0.67, 6.09], [8.04, 6.18, 5.44], [5.18, 0.27, 9.05], [2.58, 3.19, 8.58], [4.06, 2.02, 5.71], [8.12, 0.25, 10.43], [0.12, 8.1, 5.12], [0.32, 8.08, 1.16], [8.25, 9.19, 2.95], [9.87, 3.94, 7.24], [2.62, 10.45, 0.34]]}}, "density": {"method": "The volume that VASP's r²SCAN+rVV10 gave after the learned potential's quench.", "known_error": "It was 4% from the measured density (root mean square) in 45 oxide glasses and dense films.", "g_per_cm3": 6.93}, "thermal_conductivity": {"method": "Calculated by the harmonic theory of Allen and Feldman, in r²SCAN+rVV10 without spin, by our plane-wave PAW DFT code. That relaxed the cell's atoms again at its volume, to 0.003 eV/Å, and found its force constants by perturbation theory, at 500 eV and Γ. They were interpolated to 4×4×4 wavevectors, with the long-ranged forces of the Born charges. A mode's diffusivity sums its couplings to the others by the heat flux, and we gave that sum's delta function a Gaussian's standard deviation of 1.2 meV, which is four spacings of the lower half of the modes. The modes have Bose–Einstein statistics, and the structure is frozen at every temperature. Anharmonicity, the long free paths of sound waves, any electrons' heat and a film's interfaces are left out.", "known_error": "It usually reads low, and it failed its check on films. For about 55 bulk oxide glasses at room temperature, it gave a median 0.8 of the measured value, and 0.65 to 1.1 for eight in ten. About a quarter of those were measured as diffusivities, which we multiplied by our own heat capacities. For 19 oxide and nitride films the median was 0.8 too, but that range was 0.5 to 1.6, and it predicted the changes between one laboratory's films no better than assuming none. In–Zn and In–Ga–Zn oxides read 0.45 to 0.75, and no oxide of Hf or Zr could be checked. Other temperatures are nearly unchecked, and the cold values can be much lower still, as Si₃N₄'s was at 100 K.", "at_300_k_w_per_m_k": 0.981, "along_x_y_and_z_at_300_k_w_per_m_k": [0.994, 0.989, 0.959], "by_temperature_w_per_m_k": {"100 K": 0.461, "150 K": 0.661, "200 K": 0.805, "250 K": 0.908, "300 K": 0.981, "400 K": 1.07, "500 K": 1.12, "600 K": 1.15}}, "dielectric_response": {"method": "Perturbation theory in r²SCAN+rVV10 by our DFT code, on a shifted 2×2×2 mesh, with the ions' part from the harmonic modes at Γ. One soft mode can dominate that part in a cell.", "known_error": "These weren't themselves checked against measurements. In 356 oxide cells both constants were a median 2% above those of a method in VASP, whose static constant erred by about 25% against measured oxides. That one was 1.6 to 1.8 times too high for five of nine films with much La or Zr, and only 0.4 to 0.6 of the four highest measured constants, those of Nb₂O₅, SrTa₂O₆, LaLuO₃ and a bismuth borate.", "electronic_dielectric_constant": 4.85, "static_dielectric_constant": 30.5, "mean_born_charges_e": {"O": -2.6, "Ta": 6.17, "Zr": 5.42}}, "run_times": ["r²SCAN+rVV10 relaxation, perturbation theory with a field and Allen–Feldman sums in our DFT code (96 atoms): 431 s on 16 vCPUs (AMD EPYC)."]}